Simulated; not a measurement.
{"formula": "SrMo2O2(P2O7)2", "space_group": "P2_1/c", "property": "infrared spectrum", "method": {"name": "r²SCAN+U (U = 2.7 eV on Mo), from the harmonic vibrations at Γ and the Born charges, with those charges from Berry phases, and with the electronic permittivity in HSE06", "program": "dft", "known_error": "In our tests of r²SCAN on 200 measured infrared and Raman lines of 41 crystals, half of the frequencies were within 1.6% and nine in ten within 7%, soft ones worst, but no intensity was compared with a measurement; none of those tests was on a magnet."}, "notes": ["In our tests HSE06's electronic permittivity was 5% below the measured one in MnO, and 7 to 25% below PBEsol+U's in four oxides.", "By symmetry, the optical modes are 33Ag + 33Bg, seen in Raman spectra alone; and 35Au + 34Bu, seen in infrared spectra alone.", "Only a few kinds of bond are examined in naming a mode's motion, so it may also stretch others.", "The lines are at their harmonic, transverse frequencies. Stability away from Γ wasn't calculated. Intensities are areas, averaged over directions and for a mole of the formula as it's written. A relative one has the largest as 100, and is null where symmetry forbids the line. Brackets give the direction of the field that is absorbed. Only the main shares of the kinetic energy are given.", "The remaining notes are on the crystal's structure and ground state.", "The gap in r²SCAN+U may be too narrow, but a U on Mo or W can also open a gap in a crystal that is really a metal.", "r²SCAN+U can choose the wrong magnetic order, or give one to a crystal that really has none.", "A U can give moments to a compound with one d electron that really has none, as it does the metal SrVO₃, and VO₂, whose ions really pair."], "values": {"infrared_active_lines": 69, "strongest_line_cm-1": 962, "its_intensity_km_per_mol": 3423, "total_intensity_km_per_mol": 22513, "highest_polar_longitudinal_frequency_cm-1": 1271, "lines": [{"frequency_cm-1": 54, "symmetry": "Bg", "relative_intensity": null, "raman_active": true, "kinetic_energy": "O 89%"}, {"frequency_cm-1": 76, "symmetry": "Au (∥ b)", "relative_intensity": 0, "raman_active": false, "kinetic_energy": "O 45%, Sr 29%, P 19%"}, {"frequency_cm-1": 83, "symmetry": "Bu (⊥ b)", "relative_intensity": 1, "raman_active": false, "kinetic_energy": "Sr 81%"}, {"frequency_cm-1": 86, "symmetry": "Au (∥ b)", "relative_intensity": 0, "raman_active": false, "kinetic_energy": "Sr 75%"}, {"frequency_cm-1": 86, "symmetry": "Ag", "relative_intensity": null, "raman_active": true, "kinetic_energy": "Mo 48%, O 47%"}, {"frequency_cm-1": 95, "symmetry": "Bg", "relative_intensity": null, "raman_active": true, "kinetic_energy": "O 69%, P 18%", "motion": "turns P₂O₇ groups"}, {"frequency_cm-1": 100, "symmetry": "Au (∥ b)", "relative_intensity": 0, "raman_active": false, "kinetic_energy": "Sr 50%, O 31%"}, {"frequency_cm-1": 104, "symmetry": "Bu (⊥ b)", "relative_intensity": 2, "raman_active": false, "kinetic_energy": "Sr 51%, O 29%"}, {"frequency_cm-1": 105, "symmetry": "Bg", "relative_intensity": null, "raman_active": true, "kinetic_energy": "O 60%, P 20%, Mo 20%"}, {"frequency_cm-1": 110, "symmetry": "Ag", "relative_intensity": null, "raman_active": true, "kinetic_energy": "O 72%, P 18%"}, {"frequency_cm-1": 114, "symmetry": "Au (∥ b)", "relative_intensity": 0, "raman_active": false, "kinetic_energy": "Sr 62%, O 28%"}, {"frequency_cm-1": 116, "symmetry": "Bu (⊥ b)", "relative_intensity": 1, "raman_active": false, "kinetic_energy": "Sr 46%, O 38%"}, {"frequency_cm-1": 117, "symmetry": "Ag", "relative_intensity": null, "raman_active": true, "kinetic_energy": "O 64%, Mo 22%"}, {"frequency_cm-1": 119, "symmetry": "Ag", "relative_intensity": null, "raman_active": true, "kinetic_energy": "O 70%, P 28%", "motion": "shifts P₂O₇ groups"}, {"frequency_cm-1": 126, "symmetry": "Bu (⊥ b)", "relative_intensity": 1, "raman_active": false, "kinetic_energy": "Sr 51%, O 29%"}, {"frequency_cm-1": 136, "symmetry": "Au (∥ b)", "relative_intensity": 0, "raman_active": false, "kinetic_energy": "O 47%, Mo 27%, Sr 22%"}, {"frequency_cm-1": 138, "symmetry": "Bg", "relative_intensity": null, "raman_active": true, "kinetic_energy": "O 66%, Mo 29%"}, {"frequency_cm-1": 140, "symmetry": "Ag", "relative_intensity": null, "raman_active": true, "kinetic_energy": "O 70%, P 18%"}, {"frequency_cm-1": 147, "symmetry": "Bu (⊥ b)", "relative_intensity": 3, "raman_active": false, "kinetic_energy": "O 84%", "motion": "bends P₂O₇ groups"}, {"frequency_cm-1": 155, "symmetry": "Au (∥ b)", "relative_intensity": 0, "raman_active": false, "kinetic_energy": "O 85%", "motion": "bends P₂O₇ groups"}, {"frequency_cm-1": 158, "symmetry": "Bu (⊥ b)", "relative_intensity": 0, "raman_active": false, "kinetic_energy": "O 60%, Mo 15%"}, {"frequency_cm-1": 166, "symmetry": "Ag", "relative_intensity": null, "raman_active": true, "kinetic_energy": "O 75%"}, {"frequency_cm-1": 166, "symmetry": "Bg", "relative_intensity": null, "raman_active": true, "kinetic_energy": "O 77%, P 17%", "motion": "bends P₂O₇ groups"}, {"frequency_cm-1": 166, "symmetry": "Bu (⊥ b)", "relative_intensity": 1, "raman_active": false, "kinetic_energy": "O 72%, Sr 18%"}, {"frequency_cm-1": 175, "symmetry": "Ag", "relative_intensity": null, "raman_active": true, "kinetic_energy": "O 70%, Mo 18%"}, {"frequency_cm-1": 175, "symmetry": "Au (∥ b)", "relative_intensity": 1, "raman_active": false, "kinetic_energy": "O 63%, Sr 20%"}, {"frequency_cm-1": 178, "symmetry": "Bg", "relative_intensity": null, "raman_active": true, "kinetic_energy": "O 63%, Mo 27%"}, {"frequency_cm-1": 189, "symmetry": "Au (∥ b)", "relative_intensity": 0, "raman_active": false, "kinetic_energy": "O 62%, Mo 19%"}, {"frequency_cm-1": 195, "symmetry": "Bg", "relative_intensity": null, "raman_active": true, "kinetic_energy": "O 61%, Mo 29%"}, {"frequency_cm-1": 197, "symmetry": "Ag", "relative_intensity": null, "raman_active": true, "kinetic_energy": "O 55%, Mo 33%"}, {"frequency_cm-1": 200, "symmetry": "Au (∥ b)", "relative_intensity": 2, "raman_active": false, "kinetic_energy": "O 63%, Mo 26%"}, {"frequency_cm-1": 201, "symmetry": "Bu (⊥ b)", "relative_intensity": 3, "raman_active": false, "kinetic_energy": "O 78%"}, {"frequency_cm-1": 207, "symmetry": "Au (∥ b)", "relative_intensity": 0, "raman_active": false, "kinetic_energy": "O 85%"}, {"frequency_cm-1": 209, "symmetry": "Bg", "relative_intensity": null, "raman_active": true, "kinetic_energy": "O 57%, Mo 32%"}, {"frequency_cm-1": 219, "symmetry": "Bu (⊥ b)", "relative_intensity": 0, "raman_active": false, "kinetic_energy": "O 72%"}, {"frequency_cm-1": 223, "symmetry": "Ag", "relative_intensity": null, "raman_active": true, "kinetic_energy": "O 82%"}, {"frequency_cm-1": 224, "symmetry": "Au (∥ b)", "relative_intensity": 3, "raman_active": false, "kinetic_energy": "O 73%, Mo 15%"}, {"frequency_cm-1": 230, "symmetry": "Bu (⊥ b)", "relative_intensity": 3, "raman_active": false, "kinetic_energy": "O 74%"}, {"frequency_cm-1": 231, "symmetry": "Au (∥ b)", "relative_intensity": 5, "raman_active": false, "kinetic_energy": "O 69%, Mo 20%"}, {"frequency_cm-1": 233, "symmetry": "Ag", "relative_intensity": null, "raman_active": true, "kinetic_energy": "O 65%, Mo 33%"}, {"frequency_cm-1": 238, "symmetry": "Bu (⊥ b)", "relative_intensity": 0, "raman_active": false, "kinetic_energy": "O 81%"}, {"frequency_cm-1": 239, "symmetry": "Bg", "relative_intensity": null, "raman_active": true, "kinetic_energy": "O 71%, Mo 17%"}, {"frequency_cm-1": 244, "symmetry": "Ag", "relative_intensity": null, "raman_active": true, "kinetic_energy": "O 78%"}, {"frequency_cm-1": 244, "symmetry": "Au (∥ b)", "relative_intensity": 0, "raman_active": false, "kinetic_energy": "O 86%"}, {"frequency_cm-1": 251, "symmetry": "Bu (⊥ b)", "relative_intensity": 9, "raman_active": false, "kinetic_energy": "O 54%, Mo 41%"}, {"frequency_cm-1": 251, "symmetry": "Bg", "relative_intensity": null, "raman_active": true, "kinetic_energy": "O 73%, P 17%"}, {"frequency_cm-1": 264, "symmetry": "Bg", "relative_intensity": null, "raman_active": true, "kinetic_energy": "O 72%, Mo 24%"}, {"frequency_cm-1": 279, "symmetry": "Au (∥ b)", "relative_intensity": 4, "raman_active": false, "kinetic_energy": "O 63%, Mo 32%"}, {"frequency_cm-1": 281, "symmetry": "Bu (⊥ b)", "relative_intensity": 4, "raman_active": false, "kinetic_energy": "O 79%", "motion": "bends P₂O₇ groups"}, {"frequency_cm-1": 286, "symmetry": "Ag", "relative_intensity": null, "raman_active": true, "kinetic_energy": "O 79%"}, {"frequency_cm-1": 290, "symmetry": "Bg", "relative_intensity": null, "raman_active": true, "kinetic_energy": "O 81%", "motion": "bends P₂O₇ groups"}, {"frequency_cm-1": 305, "symmetry": "Bg", "relative_intensity": null, "raman_active": true, "kinetic_energy": "O 67%, Mo 20%"}, {"frequency_cm-1": 306, "symmetry": "Au (∥ b)", "relative_intensity": 4, "raman_active": false, "kinetic_energy": "O 78%"}, {"frequency_cm-1": 307, "symmetry": "Ag", "relative_intensity": null, "raman_active": true, "kinetic_energy": "O 87%", "motion": "bends P₂O₇ groups"}, {"frequency_cm-1": 312, "symmetry": "Bu (⊥ b)", "relative_intensity": 7, "raman_active": false, "kinetic_energy": "O 69%, Mo 22%"}, {"frequency_cm-1": 330, "symmetry": "Bg", "relative_intensity": null, "raman_active": true, "kinetic_energy": "O 79%", "motion": "bends P₂O₇ groups"}, {"frequency_cm-1": 331, "symmetry": "Bu (⊥ b)", "relative_intensity": 2, "raman_active": false, "kinetic_energy": "O 91%", "motion": "bends P₂O₇ groups"}, {"frequency_cm-1": 338, "symmetry": "Ag", "relative_intensity": null, "raman_active": true, "kinetic_energy": "O 82%", "motion": "bends P₂O₇ groups"}, {"frequency_cm-1": 343, "symmetry": "Au (∥ b)", "relative_intensity": 14, "raman_active": false, "kinetic_energy": "O 67%, Mo 27%"}, {"frequency_cm-1": 347, "symmetry": "Bg", "relative_intensity": null, "raman_active": true, "kinetic_energy": "O 93%"}, {"frequency_cm-1": 350, "symmetry": "Bu (⊥ b)", "relative_intensity": 16, "raman_active": false, "kinetic_energy": "O 87%", "motion": "bends P₂O₇ groups"}, {"frequency_cm-1": 354, "symmetry": "Ag", "relative_intensity": null, "raman_active": true, "kinetic_energy": "O 83%", "motion": "bends P₂O₇ groups"}, {"frequency_cm-1": 358, "symmetry": "Au (∥ b)", "relative_intensity": 2, "raman_active": false, "kinetic_energy": "O 84%", "motion": "bends P₂O₇ groups"}, {"frequency_cm-1": 374, "symmetry": "Bu (⊥ b)", "relative_intensity": 13, "raman_active": false, "kinetic_energy": "O 86%", "motion": "bends P₂O₇ groups"}, {"frequency_cm-1": 375, "symmetry": "Ag", "relative_intensity": null, "raman_active": true, "kinetic_energy": "O 88%", "motion": "bends P₂O₇ groups"}, {"frequency_cm-1": 377, "symmetry": "Bg", "relative_intensity": null, "raman_active": true, "kinetic_energy": "O 82%", "motion": "bends P₂O₇ groups"}, {"frequency_cm-1": 379, "symmetry": "Au (∥ b)", "relative_intensity": 5, "raman_active": false, "kinetic_energy": "O 82%", "motion": "bends P₂O₇ groups"}, {"frequency_cm-1": 385, "symmetry": "Bu (⊥ b)", "relative_intensity": 3, "raman_active": false, "kinetic_energy": "O 83%", "motion": "bends P₂O₇ groups"}, {"frequency_cm-1": 397, "symmetry": "Au (∥ b)", "relative_intensity": 0, "raman_active": false, "kinetic_energy": "O 89%", "motion": "bends P₂O₇ groups"}, {"frequency_cm-1": 400, "symmetry": "Ag", "relative_intensity": null, "raman_active": true, "kinetic_energy": "O 81%", "motion": "bends P₂O₇ groups"}, {"frequency_cm-1": 405, "symmetry": "Bg", "relative_intensity": null, "raman_active": true, "kinetic_energy": "O 81%", "motion": "bends P₂O₇ groups"}, {"frequency_cm-1": 417, "symmetry": "Ag", "relative_intensity": null, "raman_active": true, "kinetic_energy": "O 91%", "motion": "bends P₂O₇ groups"}, {"frequency_cm-1": 422, "symmetry": "Bu (⊥ b)", "relative_intensity": 6, "raman_active": false, "kinetic_energy": "O 89%", "motion": "bends P₂O₇ groups"}, {"frequency_cm-1": 426, "symmetry": "Au (∥ b)", "relative_intensity": 3, "raman_active": false, "kinetic_energy": "O 90%", "motion": "bends P₂O₇ groups"}, {"frequency_cm-1": 432, "symmetry": "Bg", "relative_intensity": null, "raman_active": true, "kinetic_energy": "O 84%", "motion": "bends P₂O₇ groups"}, {"frequency_cm-1": 475, "symmetry": "Au (∥ b)", "relative_intensity": 0, "raman_active": false, "kinetic_energy": "O 75%, P 23%", "motion": "bends P₂O₇ groups"}, {"frequency_cm-1": 476, "symmetry": "Ag", "relative_intensity": null, "raman_active": true, "kinetic_energy": "O 75%, P 25%", "motion": "bends P₂O₇ groups"}, {"frequency_cm-1": 492, "symmetry": "Bu (⊥ b)", "relative_intensity": 2, "raman_active": false, "kinetic_energy": "O 72%, P 24%", "motion": "bends P₂O₇ groups"}, {"frequency_cm-1": 494, "symmetry": "Bg", "relative_intensity": null, "raman_active": true, "kinetic_energy": "O 75%, P 21%", "motion": "bends P₂O₇ groups"}, {"frequency_cm-1": 507, "symmetry": "Ag", "relative_intensity": null, "raman_active": true, "kinetic_energy": "O 67%, P 30%", "motion": "bends P₂O₇ groups"}, {"frequency_cm-1": 508, "symmetry": "Bg", "relative_intensity": null, "raman_active": true, "kinetic_energy": "O 77%, P 22%", "motion": "bends P₂O₇ groups"}, {"frequency_cm-1": 512, "symmetry": "Au (∥ b)", "relative_intensity": 0, "raman_active": false, "kinetic_energy": "O 69%, P 30%", "motion": "bends P₂O₇ groups"}, {"frequency_cm-1": 517, "symmetry": "Bu (⊥ b)", "relative_intensity": 4, "raman_active": false, "kinetic_energy": "O 70%, P 29%", "motion": "bends P₂O₇ groups"}, {"frequency_cm-1": 537, "symmetry": "Ag", "relative_intensity": null, "raman_active": true, "kinetic_energy": "O 70%, P 28%", "motion": "bends P₂O₇ groups"}, {"frequency_cm-1": 544, "symmetry": "Bu (⊥ b)", "relative_intensity": 23, "raman_active": false, "kinetic_energy": "O 70%, P 26%", "motion": "bends P₂O₇ groups"}, {"frequency_cm-1": 553, "symmetry": "Au (∥ b)", "relative_intensity": 1, "raman_active": false, "kinetic_energy": "O 65%, P 33%", "motion": "bends P₂O₇ groups"}, {"frequency_cm-1": 558, "symmetry": "Bg", "relative_intensity": null, "raman_active": true, "kinetic_energy": "O 69%, P 29%", "motion": "bends P₂O₇ groups"}, {"frequency_cm-1": 561, "symmetry": "Bu (⊥ b)", "relative_intensity": 3, "raman_active": false, "kinetic_energy": "O 67%, P 27%", "motion": "bends P₂O₇ groups"}, {"frequency_cm-1": 568, "symmetry": "Bg", "relative_intensity": null, "raman_active": true, "kinetic_energy": "O 72%, P 24%", "motion": "bends P₂O₇ groups"}, {"frequency_cm-1": 571, "symmetry": "Au (∥ b)", "relative_intensity": 0, "raman_active": false, "kinetic_energy": "O 72%, P 24%", "motion": "bends P₂O₇ groups"}, {"frequency_cm-1": 573, "symmetry": "Au (∥ b)", "relative_intensity": 0, "raman_active": false, "kinetic_energy": "O 74%, P 24%", "motion": "bends P₂O₇ groups"}, {"frequency_cm-1": 581, "symmetry": "Ag", "relative_intensity": null, "raman_active": true, "kinetic_energy": "O 70%, P 24%", "motion": "bends P₂O₇ groups"}, {"frequency_cm-1": 586, "symmetry": "Bg", "relative_intensity": null, "raman_active": true, "kinetic_energy": "O 70%, P 29%", "motion": "bends P₂O₇ groups"}, {"frequency_cm-1": 590, "symmetry": "Ag", "relative_intensity": null, "raman_active": true, "kinetic_energy": "O 71%, P 23%", "motion": "bends P₂O₇ groups"}, {"frequency_cm-1": 594, "symmetry": "Bu (⊥ b)", "relative_intensity": 8, "raman_active": false, "kinetic_energy": "O 72%, P 21%", "motion": "bends P₂O₇ groups"}, {"frequency_cm-1": 636, "symmetry": "Ag", "relative_intensity": null, "raman_active": true, "kinetic_energy": "O 68%, P 32%", "motion": "bends P₂O₇ groups"}, {"frequency_cm-1": 641, "symmetry": "Bu (⊥ b)", "relative_intensity": 1, "raman_active": false, "kinetic_energy": "O 67%, P 33%", "motion": "bends P₂O₇ groups"}, {"frequency_cm-1": 649, "symmetry": "Au (∥ b)", "relative_intensity": 0, "raman_active": false, "kinetic_energy": "O 66%, P 30%", "motion": "bends P₂O₇ groups"}, {"frequency_cm-1": 663, "symmetry": "Bg", "relative_intensity": null, "raman_active": true, "kinetic_energy": "O 72%, P 23%", "motion": "bends P₂O₇ groups"}, {"frequency_cm-1": 753, "symmetry": "Au (∥ b)", "relative_intensity": 9, "raman_active": false, "kinetic_energy": "O 59%, P 40%", "motion": "stretches P–O"}, {"frequency_cm-1": 760, "symmetry": "Ag", "relative_intensity": null, "raman_active": true, "kinetic_energy": "O 57%, P 42%", "motion": "stretches P–O"}, {"frequency_cm-1": 766, "symmetry": "Bg", "relative_intensity": null, "raman_active": true, "kinetic_energy": "O 59%, P 41%", "motion": "stretches P–O"}, {"frequency_cm-1": 767, "symmetry": "Bu (⊥ b)", "relative_intensity": 12, "raman_active": false, "kinetic_energy": "O 59%, P 41%", "motion": "stretches P–O"}, {"frequency_cm-1": 899, "symmetry": "Ag", "relative_intensity": null, "raman_active": true, "kinetic_energy": "O 77%, P 23%", "motion": "stretches P–O"}, {"frequency_cm-1": 901, "symmetry": "Bu (⊥ b)", "relative_intensity": 41, "raman_active": false, "kinetic_energy": "O 77%, P 23%", "motion": "stretches P–O"}, {"frequency_cm-1": 904, "symmetry": "Bg", "relative_intensity": null, "raman_active": true, "kinetic_energy": "O 76%, P 24%", "motion": "stretches P–O antisymmetrically"}, {"frequency_cm-1": 919, "symmetry": "Au (∥ b)", "relative_intensity": 2, "raman_active": false, "kinetic_energy": "O 77%, P 22%", "motion": "stretches P–O antisymmetrically"}, {"frequency_cm-1": 962, "symmetry": "Bu (⊥ b)", "relative_intensity": 100, "raman_active": false, "kinetic_energy": "O 81%", "motion": "stretches Mo–O"}, {"frequency_cm-1": 974, "symmetry": "Bg", "relative_intensity": null, "raman_active": true, "kinetic_energy": "O 79%", "motion": "stretches Mo–O"}, {"frequency_cm-1": 976, "symmetry": "Ag", "relative_intensity": null, "raman_active": true, "kinetic_energy": "O 79%", "motion": "stretches Mo–O"}, {"frequency_cm-1": 977, "symmetry": "Au (∥ b)", "relative_intensity": 26, "raman_active": false, "kinetic_energy": "O 79%", "motion": "stretches Mo–O"}, {"frequency_cm-1": 1007, "symmetry": "Bu (⊥ b)", "relative_intensity": 33, "raman_active": false, "kinetic_energy": "O 83%", "motion": "stretches P–O"}, {"frequency_cm-1": 1010, "symmetry": "Ag", "relative_intensity": null, "raman_active": true, "kinetic_energy": "O 84%", "motion": "stretches P–O"}, {"frequency_cm-1": 1015, "symmetry": "Au (∥ b)", "relative_intensity": 10, "raman_active": false, "kinetic_energy": "O 70%, P 25%", "motion": "stretches P–O"}, {"frequency_cm-1": 1021, "symmetry": "Bg", "relative_intensity": null, "raman_active": true, "kinetic_energy": "O 93%", "motion": "stretches P–O"}, {"frequency_cm-1": 1028, "symmetry": "Au (∥ b)", "relative_intensity": 35, "raman_active": false, "kinetic_energy": "O 84%, P 15%", "motion": "stretches P–O"}, {"frequency_cm-1": 1033, "symmetry": "Ag", "relative_intensity": null, "raman_active": true, "kinetic_energy": "O 60%, P 39%", "motion": "stretches P–O antisymmetrically"}, {"frequency_cm-1": 1036, "symmetry": "Bg", "relative_intensity": null, "raman_active": true, "kinetic_energy": "O 68%, P 30%", "motion": "stretches P–O antisymmetrically"}, {"frequency_cm-1": 1041, "symmetry": "Bu (⊥ b)", "relative_intensity": 64, "raman_active": false, "kinetic_energy": "O 69%, P 31%", "motion": "stretches P–O antisymmetrically"}, {"frequency_cm-1": 1041, "symmetry": "Ag", "relative_intensity": null, "raman_active": true, "kinetic_energy": "O 79%, P 20%", "motion": "stretches P–O"}, {"frequency_cm-1": 1054, "symmetry": "Bu (⊥ b)", "relative_intensity": 47, "raman_active": false, "kinetic_energy": "O 68%, P 31%", "motion": "stretches P–O antisymmetrically"}, {"frequency_cm-1": 1063, "symmetry": "Au (∥ b)", "relative_intensity": 0, "raman_active": false, "kinetic_energy": "O 73%, P 27%", "motion": "stretches P–O antisymmetrically"}, {"frequency_cm-1": 1075, "symmetry": "Bu (⊥ b)", "relative_intensity": 4, "raman_active": false, "kinetic_energy": "O 83%, P 17%", "motion": "stretches P–O"}, {"frequency_cm-1": 1079, "symmetry": "Bg", "relative_intensity": null, "raman_active": true, "kinetic_energy": "O 77%, P 22%", "motion": "stretches P–O"}, {"frequency_cm-1": 1087, "symmetry": "Au (∥ b)", "relative_intensity": 22, "raman_active": false, "kinetic_energy": "O 77%, P 22%", "motion": "stretches P–O"}, {"frequency_cm-1": 1093, "symmetry": "Ag", "relative_intensity": null, "raman_active": true, "kinetic_energy": "O 68%, P 32%", "motion": "stretches P–O antisymmetrically"}, {"frequency_cm-1": 1101, "symmetry": "Bg", "relative_intensity": null, "raman_active": true, "kinetic_energy": "O 62%, P 38%", "motion": "stretches P–O antisymmetrically"}, {"frequency_cm-1": 1118, "symmetry": "Ag", "relative_intensity": null, "raman_active": true, "kinetic_energy": "O 76%, P 24%", "motion": "stretches P–O"}, {"frequency_cm-1": 1173, "symmetry": "Au (∥ b)", "relative_intensity": 51, "raman_active": false, "kinetic_energy": "O 62%, P 38%", "motion": "stretches P–O antisymmetrically"}, {"frequency_cm-1": 1192, "symmetry": "Bg", "relative_intensity": null, "raman_active": true, "kinetic_energy": "O 66%, P 33%", "motion": "stretches P–O antisymmetrically"}, {"frequency_cm-1": 1199, "symmetry": "Bu (⊥ b)", "relative_intensity": 15, "raman_active": false, "kinetic_energy": "O 64%, P 35%", "motion": "stretches P–O antisymmetrically"}, {"frequency_cm-1": 1215, "symmetry": "Ag", "relative_intensity": null, "raman_active": true, "kinetic_energy": "O 60%, P 40%", "motion": "stretches P–O antisymmetrically"}, {"frequency_cm-1": 1219, "symmetry": "Au (∥ b)", "relative_intensity": 12, "raman_active": false, "kinetic_energy": "O 60%, P 39%", "motion": "stretches P–O antisymmetrically"}, {"frequency_cm-1": 1228, "symmetry": "Bu (⊥ b)", "relative_intensity": 5, "raman_active": false, "kinetic_energy": "O 58%, P 42%", "motion": "stretches P–O antisymmetrically"}, {"frequency_cm-1": 1236, "symmetry": "Bg", "relative_intensity": null, "raman_active": true, "kinetic_energy": "O 58%, P 42%", "motion": "stretches P–O antisymmetrically"}]}, "structure": {"cell": {"a": 7.956, "b": 7.76, "c": 12.309, "beta": 129.27}, "sites": [["Sr", "2a", 0, 0, 0], ["Mo", "4e", 0.3909, 0.2187, 0.8373], ["P", "4e", 0.038, 0.615, 0.2138], ["P", "4e", 0.3456, 0.0981, 0.5638], ["O", "4e", 0.0823, 0.1506, 0.2284], ["O", "4e", 0.0988, 0.7308, 0.6743], ["O", "4e", 0.1372, 0.0048, 0.4312], ["O", "4e", 0.2206, 0.0124, 0.8118], ["O", "4e", 0.2773, 0.2046, 0.6349], ["O", "4e", 0.369, 0.6214, 0.585], ["O", "4e", 0.4289, 0.2202, 0.5106], ["O", "4e", 0.4953, 0.0406, 0.3385]], "relaxed_in": "r²SCAN+U (U = 2.7 eV on Mo)", "starting_structure": "a calculated one from the Materials Project"}, "ground_state": {"method": "r²SCAN+U", "program": "dft", "energy_above_hull_meV_per_atom": 0, "magnetic_order": "antiferromagnetic"}, "notes_on_the_results": {"notes": ["The Born charges, as means over directions and each element's atoms, are 2.91 for Sr, 5.22 for Mo, 4.04 for P and −1.84 for O. A line's dipole needn't follow from the mean Born charges, since their principal values run from 3.16 to 5.13 for P and from −4.40 to −0.69 for O."]}, "run_times": {"this_property": ["r²SCAN+U finite-difference Γ-point phonons with their ground state (46 atoms, 36 k-points, spin-polarised): 4.1 h on 16 vCPUs (AMD EPYC).", "r²SCAN+U single point with Berry-phase polarisation, 70 runs (46 atoms, 48 k-points, spin-polarised): 4.6 to 8.9 min each on 16 vCPUs (AMD EPYC), summing to 7.4 h.", "HSE06 single point (46 atoms, 8 k-points, spin-polarised): 15 min on 16 vCPUs (AMD EPYC).", "HSE06 DFPT permittivity and Born charges with their ground state (46 atoms, 8 k-points, spin-polarised): 31 min on 32 vCPUs (AMD EPYC).", "Together these used 205 vCPU-hours."]}}